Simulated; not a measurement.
{"formula": "Cr5N6", "space_group": "P6_3/mcm", "property": "phonon spectrum", "method": {"name": "harmonic phonons by finite displacements in r²SCAN", "program": "The DFT code for the forces and phonopy 4.13 for the interpolation, with our own scripts for the force constants and sums", "known_error": "Our tests against measurement had no spectrum whose electrons changed their state."}, "notes": ["The remaining notes are on the crystal's structure and ground state.", "r²SCAN can give a metal moments that are too large, or that the real one lacks, and can choose the wrong order."], "caution": "Some of these results are doubtful; see the notes after them.", "structure": {"cell": {"a": 4.691, "c": 10.062}, "sites": [["Cr", "4d", "1/3", "2/3", 0], ["Cr", "6g", 0.3268, 0, 0.25], ["N", "12k", 0.3452, 0, 0.6318]], "relaxed_in": "r²SCAN", "starting_structure": "a calculated one from the Open Quantum Materials Database"}, "values": {"has_imaginary_modes": null, "highest_frequency_cm-1": null, "mean_frequency_cm-1": null, "zero_point_energy_meV_per_atom": null, "vibrational_entropy_J_per_K_mol_atoms": null, "isochoric_heat_capacity_J_per_K_mol_atoms": null}, "ground_state": {"method": "r²SCAN", "program": "dft", "energy_above_hull_meV_per_atom": 211, "magnetic_order": "ferrimagnetic", "kind_of_order_is_decided_in_this_method": false}, "notes_on_the_results": {"notes": ["Those differ slightly, which adds to the error of any difference between the runs, and can by itself fail a check.", "The spectrum isn't settled, since shifts of the atoms by about 0.003 Å changed the energy or the moments by more than harmonic forces allow.", "So the following numbers, which the forces give all the same, don't count as values. They may be far off, and show neither that the crystal is stable nor that it would distort. They were found by frozen waves at 6 distinct wavevectors, interpolated by phonopy from a superlattice that is at least 9 Å across. Its magnetic state has less symmetry than its space group, as has any distortion that comes with it, which can split modes, and where it makes two kinds of one named point, the softer is listed. The lowest mode is 635i cm⁻¹ at Γ.", "At Γ the optical modes are at 635i, 242i, 165, 167, 187, 196, 258, 259, 262, 274, 277, 278, 283, 292, 296, 316, 318, 325, 327, 346, 393, 394, 403, 416, 417, 417, 423, 425, 437, 486, 492, 499, 499, 550, 555, 565, 566, 573, 576, 589, 590, 593, 598, 600, 605, 606, 607, 613, 618, 622, 626, 627, 632, 681, 681, 692, 693, 704, 705, 728, 769, 781 and 795 cm⁻¹. No mode elsewhere is higher.", "On the zone's boundary, where a wave doubles the cell, the lowest mode at each point is 440i cm⁻¹ at A, 166 cm⁻¹ at M and 177 cm⁻¹ at L.", "With every imaginary mode, which is 0.9% of all, taken as a real one of the same size, the sums over the zone give a mean frequency of 469 cm⁻¹, a zero-point energy of 87.2 meV per atom, and at 298 K an entropy of 12.0 and a heat capacity of 16.4 J/(K·mol of atoms).", "The remaining notes are on the crystal's structure and ground state.", "The ground state's bands, in r²SCAN, touch or overlap only slightly, and that functional can close a real gap."]}, "run_times": {"this_property": ["r²SCAN single point, 154 runs (spin-polarised): from 39 s (22 atoms, 240 k-points) to 48 min (44 atoms, 120 k-points) on 16 vCPUs, summing to 31 h.", "r²SCAN single point, with its SCF unconverged, 2 runs (44 atoms, 120 k-points, spin-polarised): 28 to 60 min each on 16 vCPUs (Intel Xeon).", "r²SCAN single point (44 atoms, 120 k-points, spin-polarised): 30 min on 32 vCPUs (Intel Xeon).", "phonopy, phonon spectrum and thermal properties from given force constants (22 atoms): 3 s on 4 vCPUs (Intel Xeon).", "Together these used 538 vCPU-hours."]}}